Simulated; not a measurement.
{"formula": "Sn3Te4", "space_group": "R-3m", "property": "one free layer's structure and bands, and the energy to peel it off the crystal", "method": {"name": "r²SCAN+rVV10", "program": "dft", "known_error": "In our tests its exfoliation energies lay within the wide scatter of measurements for three crystals and 35% under the one measurement for a fourth, and of gapless layers only graphene has been compared, whose work function it put 0.3 eV too low."}, "notes": ["The layer's values leave out spin–orbit coupling.", "The shortest contact between the crystal's layers is Te–Te.", "The layer was relaxed with about 14 Å of vacuum between its images, keeping its symmetry, and wasn't tested for distortions or unstable vibrations. Its cell is converged to about 0.3% by its stress, with any steps made between relaxations in fixed cells.", "The space group and the ground state are the bulk crystal's, as are the sizes of the errors in the later notes, though their warnings about the method hold for the layer too."], "values": {"exfoliation_energy_meV_per_Å2": 21.5, "exfoliation_energy_meV_per_atom": 48, "layer_band_gap_eV": 0.0, "layer_states_at_fermi_level_per_eV_per_atom": 0.4, "layer_work_function_eV": 4.97, "layer_magnetic_order": "none", "layer_thickness_between_outermost_nuclei_Å": 10.99, "layer_strain_when_freed_percent": 0.0, "layer_spacing_in_the_crystal_Å": 14.18, "shortest_contact_between_layers_Å": 3.97}, "structure": {"free_layer": {"layer_group_in_its_standard_setting": "p-3m1", "cell": {"a": 4.266, "b": 4.266, "gamma": 120.0}, "columns": ["element", "x", "y", "height_Å"], "atoms": [["Sn", 0.3333, 0.6667, -3.874], ["Sn", 0.0, 0.0, 0.0], ["Sn", 0.6667, 0.3333, 3.874], ["Te", 0.0, 0.0, -5.494], ["Te", 0.6667, 0.3333, -1.817], ["Te", 0.3333, 0.6667, 1.817], ["Te", 0.0, 0.0, 5.494]], "relaxed_in": "r²SCAN+rVV10"}, "bulk_crystal": {"cell": {"a": 4.266, "c": 42.544}, "sites": [["Sn", "3a", 0, 0, 0], ["Sn", "6c", 0, 0, 0.2417], ["Te", "6c", 0, 0, 0.1301], ["Te", "6c", 0, 0, 0.3764]], "relaxed_in": "r²SCAN+rVV10", "starting_structure": "a calculated one from the Alexandria database"}}, "ground_state": {"method": "r²SCAN+rVV10", "program": "dft", "energy_above_hull_meV_per_atom": 0, "magnetic_order": "none"}, "run_times": {"this_property": ["r²SCAN+rVV10 single point, 4 runs (7 atoms, 845 k-points): 8 to 23 s each on 16 vCPUs (AMD EPYC), summing to 58 s.", "r²SCAN+rVV10 single point, 2 runs (7 atoms, 169 k-points, cell with vacuum): 9 to 13 s each on 4 vCPUs (AMD EPYC).", "r²SCAN+rVV10 relaxation in a fixed cell (7 atoms, 169 k-points, cell with vacuum, 6 steps): 12 s on 16 vCPUs (AMD EPYC).", "r²SCAN+rVV10 single point with band energies (7 atoms, 169 k-points, bands at 77 k-points, cell with vacuum): 9 s on 16 vCPUs (AMD EPYC).", "Together these used 23 vCPU-minutes."]}}